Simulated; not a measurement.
{"material": "Tl(0001) on ScB₂(10−11) (aluminium diboride structure)", "family": "metal films on borides", "design": {"metal": "Tl(0001)", "substrate": "ScB2(10-11)"}, "interface": "Tl(0001) on ScB₂(10−11) (aluminium diboride structure)", "metal_structure": "hcp", "model": "A clean film on a clean face, at 0 K. It is strained to a common cell with at least six of its atoms to a layer, and never to a smaller one or a multiple of that, even where the two lattices match, so it usually meets the face at many different sites. The work of adhesion is the work to part them, or twice the metal's surface energy if that is less. The contact angle follows from it by the Young–Dupré equation.", "method": "r²SCAN+rVV10 with PAW at 450 eV, in the DFT code. The learned potential PET-MAD searched for the face's reconstruction and the film's placing, and DFT relaxed the lowest that it found, with the ceramic's lower half held and the film's outer layers rigid. There is no dipole correction. Each material's crystal and surface energy, and an insulator's band edges, were calculated once beforehand, and aren't among this design's timed runs.", "check_against_measurements": {"summary": "The work of adhesion was compared with published wetting, mostly read at second hand (Samsonov 1973, Passerone 2006 and 2007, and others). Nearly all is of liquid drops, whose works were divided by 0.78, the median ratio of the liquids' measured tensions to the calculated surface energies. On 18 pairs, changes were 1.21 J/m² off, against 1.36 for predicting none. All 18 were calculated to wet fully, though 13 were measured at over 90°, perhaps on oxidised faces. Each value is then twice the metal's surface energy, whatever the substrate. With one disputed pair, Cu on TiB₂, the method is no better than predicting no change. The height is unchecked. Those pairs are all on TiB₂, ZrB₂ and HfB₂, so the other borides are unchecked, as are films of Sb, Bi and compounds.", "properties": {"work of adhesion": {"bar": "missed, with an error in a change of 1.21 J/m² where at most 0.45 was allowed, and 55% of signs right where 80% were needed", "least_change_taken_as_resolved": "1.3 J/m²"}}}, "work_of_adhesion_J_per_m2": 0.94, "work_to_part_J_per_m2": 1.34, "work_to_part_before_sides_relax_J_per_m2": 1.5, "work_to_part_by_PET_MAD_J_per_m2": 1.27, "given_back_as_sides_relax_J_per_m2": {"film": 0.13, "ceramic": 0.03}, "contact_angle_degrees": 0, "metal_surface_energy_J_per_m2": 0.47, "ceramic_surface_energy_mean_of_both_faces_J_per_m2": 2.68, "first_layer_above_highest_ceramic_atom_angstrom": 2.46, "first_layer_to_nearest_ceramic_atom": {"Tl–B": {"least_angstrom": 2.48, "mean_angstrom": 2.82, "film_atoms": 8, "film_atoms_near_the_least": 5, "near_means_within_angstrom": 0.35}, "Tl–Sc": {"least_angstrom": 3.07, "mean_angstrom": 3.18, "film_atoms": 8, "film_atoms_near_the_least": 8, "near_means_within_angstrom": 0.35}}, "in_the_top_angstrom_of_a_cell_of_the_bare_face": "2 B and 1 Sc", "area_angstrom2": 83.7, "film_principal_strains": [0.0247, -0.0309], "angle_as_laid_between_film_shortest_in_plane_bond_and_face_shortest_repeat_degrees": 9.5, "k_mesh": [3, 3, 1], "crystals": ["ScB₂ is indexed in P6/mmm, with a = 3.139 Å, c = 3.518 Å, as DFT relaxed it. It started from the Crystallography Open Database's entry 1510831, which PET-MAD relaxed first."], "structure_relaxed_by_PET_MAD": {"cell_angstrom": [[-6.805, 5.921, 0.0], [-7.34, -5.921, 0.0], [0.0, 0.0, 28.832]], "elements": ["B", "B", "B", "B", "B", "B", "Sc", "Sc", "Sc", "Sc", "Sc", "Sc", "B", "B", "B", "B", "B", "B", "B", "B", "B", "B", "B", "B", "Sc", "Sc", "Sc", "Sc", "Sc", "Sc", "B", "B", "B", "B", "B", "B", "B", "B", "B", "B", "B", "B", "Sc", "Sc", "Sc", "Sc", "Sc", "Sc", "B", "B", "B", "B", "B", "B", "B", "B", "B", "B", "B", "B", "Sc", "Sc", "Sc", "Sc", "Sc", "Sc", "B", "B", "B", "B", "B", "B", "Tl", "Tl", "Tl", "Tl", "Tl", "Tl", "Tl", "Tl", "Tl", "Tl", "Tl", "Tl", "Tl", "Tl", "Tl", "Tl", "Tl", "Tl", "Tl", "Tl", "Tl", "Tl", "Tl", "Tl", "Tl", "Tl", "Tl", "Tl", "Tl", "Tl", "Tl", "Tl"], "positions_angstrom": [[-7.661, -2.703, 5.5], [-5.036, 3.217, 5.5], [-3.991, 0.257, 5.5], [-8.706, 0.257, 5.5], [-13.421, 0.257, 5.5], [-9.751, 3.217, 5.5], [-5.251, -1.853, 5.573], [-9.966, -1.853, 5.573], [-1.581, 1.108, 5.573], [-6.296, 1.108, 5.573], [-11.011, 1.108, 5.573], [-7.342, 4.068, 5.573], [-7.639, -1.031, 5.987], [-12.354, -1.031, 5.987], [-3.969, 1.929, 5.987], [-8.684, 1.929, 5.987], [-6.594, -3.991, 5.987], [-2.924, -1.031, 5.987], [-6.523, -0.637, 7.416], [-11.238, -0.637, 7.416], [-2.854, 2.323, 7.416], [-7.568, 2.323, 7.416], [-5.478, -3.598, 7.416], [-1.808, -0.637, 7.416], [-7.87, -2.778, 7.844], [-5.246, 3.142, 7.844], [-4.2, 0.182, 7.844], [-8.915, 0.182, 7.844], [-13.63, 0.182, 7.844], [-9.96, 3.142, 7.844], [-5.516, -1.948, 8.146], [-10.231, -1.948, 8.146], [-1.846, 1.013, 8.146], [-6.561, 1.013, 8.146], [-11.276, 1.013, 8.146], [-7.607, 3.973, 8.146], [-4.489, -1.585, 9.618], [-9.207, -1.586, 9.619], [-8.161, -4.546, 9.622], [-5.533, 1.376, 9.62], [-10.251, 1.375, 9.616], [-6.579, 4.335, 9.621], [-6.846, -0.75, 9.924], [-11.562, -0.752, 9.931], [-3.176, 2.211, 9.932], [-7.892, 2.212, 9.928], [-5.801, -3.713, 9.927], [-2.13, -0.749, 9.931], [-8.183, -2.888, 10.33], [-5.555, 3.03, 10.338], [-4.512, 0.069, 10.334], [-9.231, 0.071, 10.325], [-13.938, 0.072, 10.335], [-10.276, 3.03, 10.327], [-7.12, -2.516, 11.774], [-4.49, 3.409, 11.808], [-3.44, 0.45, 11.795], [-8.165, 0.446, 11.77], [-12.879, 0.446, 11.792], [-9.206, 3.409, 11.777], [-4.77, -1.69, 12.156], [-9.481, -1.673, 12.169], [-8.435, -4.641, 12.179], [-5.814, 1.266, 12.151], [-10.53, 1.282, 12.159], [-6.86, 4.233, 12.168], [-7.125, -0.856, 12.296], [-11.837, -0.844, 12.326], [-3.443, 2.114, 12.325], [-8.165, 2.101, 12.303], [-6.081, -3.81, 12.309], [-2.399, -0.854, 12.316], [-12.731, -2.995, 14.726], [-16.338, -3.049, 14.653], [-10.879, -0.29, 14.846], [-17.95, -0.022, 14.635], [-19.829, -3.316, 14.812], [-14.5, -0.164, 14.927], [-21.474, -0.269, 14.754], [-16.107, 2.732, 14.888], [-11.818, -1.746, 17.699], [-15.389, -1.749, 17.711], [-17.297, -4.672, 17.673], [-17.001, 1.198, 17.675], [-18.945, -1.704, 17.677], [-13.449, 1.237, 17.734], [-20.569, 1.247, 17.686], [-22.459, -1.724, 17.714], [-13.526, -2.166, 20.573], [-17.062, -2.166, 20.573], [-11.624, 0.795, 20.573], [-18.696, 0.795, 20.573], [-20.598, -2.166, 20.573], [-15.16, 0.795, 20.573], [-22.232, 0.795, 20.573], [-16.795, 3.755, 20.573], [-11.713, -1.179, 23.332], [-15.249, -1.179, 23.332], [-17.151, -4.139, 23.332], [-16.884, 1.781, 23.332], [-18.785, -1.179, 23.332], [-13.347, 1.781, 23.332], [-20.42, 1.781, 23.332], [-22.322, -1.179, 23.332]]}, "structure_relaxed_by_DFT": {"cell_angstrom": [[-6.805, 5.921, 0.0], [-7.34, -5.921, 0.0], [0.0, 0.0, 28.832]], "elements": ["B", "B", "B", "B", "B", "B", "Sc", "Sc", "Sc", "Sc", "Sc", "Sc", "B", "B", "B", "B", "B", "B", "B", "B", "B", "B", "B", "B", "Sc", "Sc", "Sc", "Sc", "Sc", "Sc", "B", "B", "B", "B", "B", "B", "B", "B", "B", "B", "B", "B", "Sc", "Sc", "Sc", "Sc", "Sc", "Sc", "B", "B", "B", "B", "B", "B", "B", "B", "B", "B", "B", "B", "Sc", "Sc", "Sc", "Sc", "Sc", "Sc", "B", "B", "B", "B", "B", "B", "Tl", "Tl", "Tl", "Tl", "Tl", "Tl", "Tl", "Tl", "Tl", "Tl", "Tl", "Tl", "Tl", "Tl", "Tl", "Tl", "Tl", "Tl", "Tl", "Tl", "Tl", "Tl", "Tl", "Tl", "Tl", "Tl", "Tl", "Tl", "Tl", "Tl", "Tl", "Tl"], "positions_angstrom": [[-7.661, -2.703, 5.5], [-5.036, 3.217, 5.5], [-3.991, 0.257, 5.5], [-8.706, 0.257, 5.5], [-13.421, 0.257, 5.5], [-9.751, 3.217, 5.5], [-5.251, -1.853, 5.573], [-9.966, -1.853, 5.573], [-1.581, 1.108, 5.573], [-6.296, 1.108, 5.573], [-11.011, 1.108, 5.573], [-7.342, 4.068, 5.573], [-7.639, -1.031, 5.987], [-12.354, -1.031, 5.987], [-3.969, 1.929, 5.987], [-8.684, 1.929, 5.987], [-6.594, -3.991, 5.987], [-2.924, -1.031, 5.987], [-6.523, -0.637, 7.416], [-11.238, -0.637, 7.416], [-2.854, 2.323, 7.416], [-7.568, 2.323, 7.416], [-5.478, -3.598, 7.416], [-1.808, -0.637, 7.416], [-7.87, -2.778, 7.844], [-5.246, 3.142, 7.844], [-4.2, 0.182, 7.844], [-8.915, 0.182, 7.844], [-13.63, 0.182, 7.844], [-9.96, 3.142, 7.844], [-5.516, -1.948, 8.146], [-10.231, -1.948, 8.146], [-1.846, 1.013, 8.146], [-6.561, 1.013, 8.146], [-11.276, 1.013, 8.146], [-7.607, 3.973, 8.146], [-4.479, -1.576, 9.605], [-9.193, -1.58, 9.601], [-8.145, -4.54, 9.605], [-5.52, 1.384, 9.61], [-10.24, 1.382, 9.6], [-6.564, 4.342, 9.609], [-6.828, -0.742, 9.9], [-11.541, -0.745, 9.902], [-3.155, 2.219, 9.905], [-7.872, 2.222, 9.902], [-5.782, -3.706, 9.899], [-2.11, -0.738, 9.903], [-8.172, -2.882, 10.32], [-5.543, 3.038, 10.328], [-4.502, 0.08, 10.323], [-9.221, 0.08, 10.313], [-13.927, 0.077, 10.325], [-10.267, 3.042, 10.314], [-7.09, -2.498, 11.714], [-4.457, 3.423, 11.752], [-3.414, 0.468, 11.739], [-8.142, 0.466, 11.698], [-12.842, 0.462, 11.735], [-9.183, 3.43, 11.708], [-4.766, -1.678, 12.149], [-9.46, -1.666, 12.153], [-8.412, -4.636, 12.158], [-5.815, 1.275, 12.163], [-10.515, 1.292, 12.143], [-6.845, 4.237, 12.159], [-7.106, -0.834, 12.251], [-11.797, -0.831, 12.273], [-3.416, 2.123, 12.284], [-8.156, 2.12, 12.252], [-6.045, -3.79, 12.258], [-2.384, -0.844, 12.271], [-12.728, -3.068, 14.76], [-16.149, -3.368, 14.668], [-10.886, -0.393, 14.77], [-17.883, -0.166, 14.635], [-19.729, -3.462, 14.74], [-14.528, -0.202, 14.87], [-21.313, -0.548, 14.709], [-16.144, 2.66, 14.824], [-11.802, -1.738, 17.546], [-15.393, -1.775, 17.498], [-17.325, -4.676, 17.496], [-16.991, 1.183, 17.508], [-18.952, -1.714, 17.439], [-13.469, 1.259, 17.554], [-20.583, 1.231, 17.456], [-22.481, -1.706, 17.531], [-13.566, -2.296, 20.22], [-17.102, -2.296, 20.22], [-11.664, 0.664, 20.22], [-18.737, 0.664, 20.22], [-20.638, -2.296, 20.22], [-15.2, 0.664, 20.22], [-22.273, 0.664, 20.22], [-16.835, 3.625, 20.22], [-11.753, -1.309, 22.978], [-15.29, -1.309, 22.978], [-17.191, -4.27, 22.978], [-16.924, 1.651, 22.978], [-18.826, -1.309, 22.978], [-13.388, 1.651, 22.978], [-20.46, 1.651, 22.978], [-22.362, -1.309, 22.978]]}, "work_of_adhesion_is_capped": "The calculated work to part is larger than the metal's own work of cohesion, so the work of adhesion is the latter. The work to part is the interface's, and a margin of under about 0.1 J/m² doesn't settle which would break first.", "run_times": ["search of a film's placings with PET-MAD (104 atoms): 75 s on 16 vCPUs (AMD EPYC).", "r²SCAN+rVV10 relaxation of a slab, 5 runs (32 to 104 atoms): 45 to 502 s each on 16 vCPUs (Intel Xeon)."]}